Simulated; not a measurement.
{"formula": "C2H6KN4O4P", "space_group": "Fdd2", "property": "surface energy and band edges", "of": {"face": "(1 1 0)", "termination": "H, with O at 0.23 Å, N at 0.86 Å, C (out of CH2) at 1.01 Å, 2 H (out of CH2) at 1.41 Å, H at 1.83 Å, ON at 2.03 Å, OH2 at 2.17 Å, 2 N at 2.41 Å and O at 2.70 Å beneath it as cut"}, "method": {"name": "r²SCAN+rVV10 on a slab, with HSE06 for the band edges that are marked so", "program": "dft", "known_error": "In our tests on ten faces, ionisation energies were on average 0.4 eV off in HSE06 and 0.8 in r²SCAN, and up to 1.1 and 1.7 too low (MgO), and seven faces' affinities 0.3 and 0.4 eV off on average, and up to 0.9 and 1.2; the surface energy is untested."}, "notes": ["The band edges are the crystal's own, and leave out the face's states in the gap.", "The cut isn't flat, but goes round some atoms.", "The cut breaks 9.1 K–O (2.80 to 2.93 Å) bonds per nm², besides 6.8 H···O (1.82 to 1.86 Å) hydrogen bonds, for the two new faces together.", "The slab is bare and stoichiometric. A learned potential (PET-OMat) chose its cut and starting positions, from which r²SCAN+rVV10 relaxed it, with its middle held. A reconstruction may have been missed.", "The remaining notes are on the crystal's structure and ground state.", "The gap in r²SCAN+rVV10 is typically 20 to 30% too narrow, by our tests."], "caution": "Some of these results are doubtful; see the notes after them.", "structure": {"cell": {"a": 10.336, "b": 12.542, "c": 10.842}, "sites": [["K", "8a", 0, 0, -0.0043], ["C", "16b", 0.0821, 0.1377, 0.7138], ["P", "8a", 0, 0, 0.3133], ["O", "16b", 0.0178, 0.3607, 0.28], ["O", "16b", 0.032, 0.1003, 0.245], ["N", "16b", 0.0981, 0.2987, 0.9497], ["N", "16b", 0.1219, 0.2288, 0.6562], ["H", "16b", 0.0281, 0.2941, 0.8848], ["H", "16b", 0.0669, 0.2939, 0.679], ["H", "16b", 0.1132, 0.4796, 0.2327]], "relaxed_in": "r²SCAN+rVV10", "starting_structure": "a calculated one from the Materials Project", "slab": {"atoms": 180, "thickness_A": 19.9, "surface_cell": {"a": 8.13, "b": 10.84, "gamma": 90.0}}}, "values": {"surface_energy_J_per_m2": 0.35, "ionisation_energy_eV": 6.89, "electron_affinity_eV": 1.02, "ionisation_energy_hse06_eV": 7.58, "electron_affinity_hse06_eV": 0.61, "gap_at_face_eV": 5.35, "filled_surface_states_above_valence_top_eV": 0.33, "empty_surface_states_below_conduction_bottom_eV": 0.2, "tensile_surface_stress_averaged_over_directions_N_per_m": 0.2, "outer_atoms_move_out_from_slab_middle_A": {"H": 0.18}}, "ground_state": {"method": "r²SCAN+rVV10", "program": "dft", "energy_above_hull_meV_per_atom": 30, "magnetic_order": "none"}, "notes_on_the_results": {"notes": ["The lowest of the face's empty states lies only 1.22 eV under the vacuum level, and so may reach well outside the face."]}, "run_times": {"this_property": ["The learned potential PET-OMat, first guess at the structure, which DFT may not use (36 atoms): 17 s on 4 vCPUs (AMD EPYC).", "The learned potential PET-OMat, screening and relaxations of candidate slabs, 5 runs: from 4.2 min (at most 128 atoms, 1 face) to 9.4 min (at most 200 atoms, 4 faces) on 16 vCPUs (AMD EPYC), summing to 32 min.", "r²SCAN+rVV10 relaxation in a fixed cell, 4 runs (cell with vacuum): from 71 s (72 atoms, 9 k-points, 9 steps) to 1.7 min (108 atoms, 4 k-points, 12 steps) on 16 vCPUs (Intel Xeon), summing to 5.6 min.", "r²SCAN+rVV10 single point, 12 runs: from 22 s (108 atoms, 6 k-points, cell with vacuum) to 3.8 min (36 atoms, 616 k-points) on 16 vCPUs, summing to 18 min.", "r²SCAN+rVV10 single point, 4 runs (36 atoms): from 36 s to 46 s (both of those: 36 k-points) on 4 vCPUs (Intel Xeon), summing to 2.7 min.", "r²SCAN+rVV10 single point with band energies, 2 runs (cell with vacuum): 89 s (108 atoms, 9 k-points, bands at 20 k-points) and 3.3 min (180 atoms, 6 k-points, bands at 14 k-points) on 16 vCPUs (Intel Xeon).", "r²SCAN+rVV10 single point with band energies, 2 runs (36 atoms, bands at 1 k-point): 19 s (16 k-points) and 25 s (3×3×3 k-mesh) on 4 vCPUs (Intel Xeon).", "HSE06 single point with band energies (36 atoms, 16 k-points, bands at 3 k-points): 36 s on 16 vCPUs (AMD EPYC).", "HSE06 single point, 2 runs (4 k-points, cell with vacuum): 64 s (72 atoms) and 2.8 min (108 atoms) on 16 vCPUs (Intel Xeon).", "Together these used 18 vCPU-hours.", "These runs were for 4 cuts of its faces together."]}}